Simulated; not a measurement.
{"formula": "CaMnTeO6", "space_group": "P312", "property": "surface energy and band edges", "of": {"face": "(0 0 0 1)", "termination": "half a plane of Ca, with 3 O at 1.47 Å beneath it as cut"}, "method": {"name": "r²SCAN+U (U = 1.7 eV on Mn) on a slab, with HSE06 for the band edges that are marked so", "program": "dft", "known_error": "Magnets with a gap are untested, and on ten faces of other crystals ionisation energies were on average 0.8 eV too low in r²SCAN and 0.4 eV off in HSE06, and up to 1.7 and 1.1 too low. No slab in those tests had a U."}, "notes": ["The slab was started in the crystal's magnetic order, and no other was tried at the face.", "The band edges are the crystal's own, and leave out the face's states in the gap.", "The moments are sizes, for each element's outermost atoms, however deep those lie. Each is within a sphere whose radius is about 0.4 of its atom's shortest bond, so a change in that bond at the face changes the value by that alone.", "The cut leaves half of one plane on each side, and a face that ends in a whole plane can have very different values.", "The cut breaks 13.6 Ca–O (2.38 Å) bonds per nm², for the two new faces together.", "With a U, the d or f electrons at a face may have several states, and no other was sought.", "The slab is bare and stoichiometric. A learned potential (PET-OMat) chose its cut and starting positions, from which r²SCAN+U relaxed it, with its middle held. A reconstruction may have been missed.", "The values leave out spin–orbit coupling.", "The remaining notes are on the crystal's structure and ground state.", "In our tests on oxides, the gap in r²SCAN with a U missed measured ones by 0.5 eV on average, and was about as often too wide as too narrow.", "r²SCAN+U can choose the wrong magnetic order, or give one to a crystal that really has none."], "structure": {"cell": {"a": 5.051, "c": 5.057}, "sites": [["Ca", "1a", 0, 0, 0], ["Mn", "1d", "1/3", "2/3", 0.5], ["Te", "1f", "2/3", "1/3", 0.5], ["O", "6l", 0.0031, 0.3732, 0.7099]], "relaxed_in": "r²SCAN+U (U = 1.7 eV on Mn)", "starting_structure": "a calculated one, made by putting other elements into a structure from the Materials Project or the Crystallography Open Database and relaxing it with the learned potential PET-OMat", "slab": {"atoms": 144, "thickness_A": 20.2, "surface_cell": {"a": 8.75, "b": 10.1, "gamma": 90.0}}}, "values": {"surface_energy_J_per_m2": 1.02, "ionisation_energy_eV": 5.3, "electron_affinity_eV": 2.32, "ionisation_energy_hse06_eV": 6.13, "electron_affinity_hse06_eV": 1.9, "gap_at_face_eV": 2.73, "filled_surface_states_above_valence_top_eV": 0.25, "tensile_surface_stress_averaged_over_directions_N_per_m": -1.4, "outer_atoms_move_out_from_slab_middle_A": {"Ca": -0.5}, "moment_within_spheres_of_topmost_atoms_μB": {"Mn": 2.57}, "their_moment_within_spheres_in_the_crystal_μB": {"Mn": 2.61}}, "ground_state": {"method": "r²SCAN+U", "program": "dft", "energy_above_hull_meV_per_atom": 0, "magnetic_order": "antiferromagnetic"}, "run_times": {"this_property": ["The learned potential PET-OMat, first guess at the structure, which DFT may not use (36 atoms): 11 s on 4 vCPUs (AMD EPYC).", "The learned potential PET-OMat, screening and relaxations of candidate slabs, 7 runs: from 8 s (at most 96 atoms) to 7.4 min (at most 200 atoms, 6 faces) on 16 vCPUs (AMD EPYC), summing to 22 min.", "r²SCAN+U single point, 15 runs (spin-polarised): from 22 s (36 atoms, 24 k-points) to 11 min (108 atoms, 32 k-points, cell with vacuum) on 16 vCPUs (AMD EPYC), summing to 58 min.", "r²SCAN+U single point, 2 runs (180 atoms, 32 k-points, spin-polarised, cell with vacuum): 13 to 19 min each on 32 vCPUs (AMD EPYC).", "r²SCAN+U single point, 4 runs (spin-polarised): from 19 s (36 atoms, 36 k-points) to 5.7 min (36 atoms, 480 k-points) on 16 vCPUs (AMD EPYC), summing to 12 min.", "r²SCAN+U single point (108 atoms, 6 k-points, spin-polarised, cell with vacuum): 6 s on one H100 GPU.", "r²SCAN+U single point (36 atoms, 30 k-points, spin-polarised): 77 s on 4 vCPUs (Intel Xeon 6975P-C).", "r²SCAN+U relaxation in a fixed cell, 2 runs (108 atoms, 4 k-points, spin-polarised, cell with vacuum): 1.9 min (6 steps) and 1.9 min (5 steps) on 16 vCPUs (AMD EPYC).", "r²SCAN+U relaxation in a fixed cell, 6 runs (spin-polarised, cell with vacuum): from 2.3 min (144 atoms, 4 k-points, 3 steps) to 30 min (108 atoms, 18 k-points, 13 steps) on 16 vCPUs (AMD EPYC), summing to 57 min.", "r²SCAN+U relaxation in a fixed cell (180 atoms, 18 k-points, spin-polarised, cell with vacuum, 7 steps): 19 min on 32 vCPUs (AMD EPYC).", "r²SCAN+U single point with band energies, 4 runs (spin-polarised): from 13 s (36 atoms, 16 k-points, bands at 1 k-point) to 16 min (180 atoms, 12 k-points, bands at 14 k-points, cell with vacuum) on 16 vCPUs (AMD EPYC), summing to 38 min.", "r²SCAN+U single point with band energies (180 atoms, 32 k-points, bands at 17 k-points, spin-polarised, cell with vacuum): 24 min on 32 vCPUs (AMD EPYC).", "HSE06 single point with band energies (36 atoms, 16 k-points, bands at 2 k-points, spin-polarised): 1.9 min on 16 vCPUs (AMD EPYC).", "HSE06 single point, 4 runs (108 atoms, spin-polarised, cell with vacuum): from 10 min (4 k-points) to 28 min (6 k-points) on 16 vCPUs (AMD EPYC), summing to 60 min.", "Together these used 108 vCPU-hours and 6 s of an H100.", "These runs were for 5 cuts of its faces together."]}}